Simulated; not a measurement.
{"material": "amorphous SiO₂/largely crystalline HfO₂ with an oxide layer of 75% W and 25% Sr", "family": "dipole layers between amorphous silica and largely crystalline hafnia", "design": {"dopant": "W", "codopant": "Sr", "share": 25}, "added_cations_1e14_per_cm2": {"Sr": 1.81, "W": 5.44}, "method": "Learned potentials made this structure. NEP89 quenched the two films, and PET-MAD relaxed them, and then, with every mass set to 25 u, melted the middle of the stack at 5000 K, held it at 3200 K for 4.5 ps, cooled it to 1400 K in 9 ps and then to 100 K, and relaxed it. r²SCAN at 500 eV (PAW, Γ point, dipole correction) then relaxed it for up to 12 steps, towards 0.12 eV/Å. Atoms tagged 0 stayed where the potentials put them, and those tagged 2 moved as one body. The undoped stacks' and crystalline oxides' values were calculated beforehand in the DFT code, with the same PAW files. A threshold shift is the vacuum step of a blank, which is the same stack with a layer of HfO₂, less this stack's.", "check_against_measurements": "This method missed its check: for six elements, differences between mean shifts were 0.32 V off, where 0.25 was allowed and predicting no change gives 0.44. That supports a large change's direction, and not its size. The other quantities are unchecked. Measured with Sr alone, in other stacks: the most negative of five caps of unknown dose (Kirsch et al., Applied Physics Letters, 2008), whose shifts were 0.25 to 0.6 V in size (Sivasubramani et al., VLSI Symposium 2007). No measured shift was compared for W.", "limits": "There is no silicon channel, gate metal or fixed charge, and the layer was put at the interface by hand. The potentials have no explicit long-range electrostatics. PET-MAD's energies favour large dipoles more than r²SCAN's do, so it probably exaggerates differences between layers. The slab's free faces can set its gap. The melt's height is fixed by an assumed volume for each oxide, which the added thickness mostly repeats.", "note": "This is one small glass. Its step scatters from glass to glass by 0.6 to 1.2 V, depending on the layer, so only the mean of many is a prediction. A state's shares are as the DFT code divides it among the atoms, and another division would give other shares.", "zero_of_the_shifts": "The blank only adds HfO₂ to HfO₂, which should shift nothing, yet its vacuum step lies 0.26 ± 0.05 V from that of the stack with no layer, for an unknown cause. So the zero of these shifts is unsure by about that much, and those from the blank were mostly more negative than the measured ones.", "threshold_shift_of_all_cells_V": {"mean": -0.501, "standard_error": 0.077, "cells": 128, "mean_from_the_stack_with_no_layer": -0.236}, "r2SCAN": {"vacuum_step_hafnia_less_silica_eV": -1.757, "slab_gap_eV": 2.576, "highest_filled_state_shares": {"O": 0.94, "Si": 0.03, "Hf": 0.01, "W": 0.0, "Sr": 0.01}, "lowest_empty_state_shares": {"O": 0.39, "Si": 0.0, "Hf": 0.02, "W": 0.59, "Sr": 0.0}, "threshold_shift_V": -0.629, "largest_force_left_eV_per_angstrom": 0.057, "dopants": {"Sr": {"effective_coordination_number": 5.19, "oxygen_bond_angstrom": 2.526, "share_of_its_oxygens_on_Si": 0.44, "share_of_its_oxygens_on_Hf": 0.22}, "W": {"effective_coordination_number": 4.54, "oxygen_bond_angstrom": 1.835, "share_of_its_oxygens_on_Si": 0.04, "share_of_its_oxygens_on_Hf": 0.58}}, "Si_O_Si_bridges": 44, "oxygens_on_one_Si": 8, "O_O_bonds": 0}, "structure_from_the_learned_potentials": {"cell_angstrom": [10.5, 10.5, 31.0], "elements": "O Si Si Si O O O Si O O O Si Si O Si O Si Si Si O Si O O Si O O O Si Si O O O O O Si O O Si O O Si O O O O Si O O Si O O O O Si O Si O O O Si Si O O Si O O O O O O O O Hf O O Hf O O O O Hf O O Hf Hf O Hf O O O Hf O Hf O O O O O Hf O Hf O O O Hf O O Hf O O Hf Hf O O Hf O O O O Hf Hf O O O O Hf O Hf O O Hf O O O Hf O O O Hf O Hf O O Hf O O O O O W O O W O O O Sr O O O O W W W O W Sr O O O O O", "tags": "1110001111100100011011100101100111000101100000110010101100000111001000012121221112122112221111122121211122121111212222112211112222121122222211211111111111111111111111111111", "positions_angstrom": [[4.098, 3.453, 12.618], [4.711, 4.55, 11.601], [6.669, 7.056, 9.4], [1.159, 3.825, 6.274], [6.919, 7.622, 6.29], [6.469, 1.469, 6.511], [10.383, 3.99, 10.125], [9.462, 3.325, 11.277], [0.203, 3.064, 14.781], [9.746, 0.498, 10.497], [5.895, 8.719, 12.98], [8.874, 3.632, 6.599], [10.361, 4.846, 8.774], [4.415, 9.66, 11.311], [3.841, 4.795, 6.078], [1.033, 4.197, 7.86], [7.846, 0.888, 7.188], [8.166, 0.88, 10.326], [3.341, 10.429, 10.413], [4.77, 3.497, 5.678], [7.51, 5.308, 11.554], [0.063, 0.67, 14.202], [2.869, 1.433, 13.644], [8.081, 8.376, 7.173], [1.217, 0.791, 8.51], [8.858, 4.624, 12.057], [1.856, 8.238, 7.691], [5.761, 10.118, 12.101], [0.533, 10.418, 9.722], [8.982, 2.022, 6.893], [10.392, 9.069, 9.143], [6.292, 4.257, 11.518], [5.839, 7.683, 10.612], [7.144, 6.514, 12.568], [2.26, 1.358, 7.408], [3.602, 4.779, 7.677], [3.718, 9.927, 8.901], [9.776, 2.063, 13.803], [2.317, 4.683, 5.485], [8.216, 2.467, 10.667], [3.951, 1.837, 12.534], [7.567, 8.204, 8.733], [1.594, 2.268, 6.259], [10.159, 4.002, 5.648], [4.715, 6.122, 5.756], [6.066, 3.047, 6.562], [4.578, 6.104, 12.201], [7.103, 0.02, 11.241], [0.318, 7.854, 8.167], [0.245, 6.421, 8.94], [1.78, 10.079, 10.706], [8.157, 9.908, 6.632], [10.336, 2.473, 12.296], [4.162, 3.597, 8.619], [8.23, 2.191, 13.968], [5.769, 7.286, 12.181], [7.372, 3.883, 6.037], [3.384, 2.216, 8.22], [7.768, 0.681, 8.774], [3.17, 9.232, 7.525], [5.41, 7.195, 6.766], [4.085, 4.208, 10.126], [7.631, 5.902, 10.028], [8.087, 2.957, 18.522], [5.585, 6.609, 8.281], [2.811, 0.039, 6.631], [3.561, 1.466, 10.971], [9.612, 7.793, 7.046], [8.996, 4.578, 7.922], [4.389, 8.449, 6.834], [5.712, 3.369, 8.134], [8.566, 3.363, 17.081], [4.24, 10.478, 25.086], [1.88, 8.676, 21.741], [5.712, 10.479, 23.701], [3.213, 10.388, 21.308], [2.947, 8.735, 25.458], [8.232, 6.977, 23.507], [10.088, 6.851, 19.932], [7.114, 8.717, 21.861], [1.571, 1.558, 15.068], [8.235, 3.478, 23.508], [2.144, 6.984, 19.613], [4.24, 3.478, 25.089], [6.824, 5.231, 23.993], [5.124, 3.701, 15.844], [0.743, 5.246, 20.305], [5.707, 6.979, 23.699], [0.141, 1.728, 25.509], [0.14, 8.729, 25.512], [5.854, 1.536, 20.099], [0.136, 3.379, 20.645], [8.698, 3.42, 21.449], [1.962, 10.386, 19.685], [4.295, 1.6, 21.541], [2.986, 10.479, 23.5], [5.388, 8.727, 25.514], [4.47, 8.749, 21.45], [9.492, 3.478, 25.089], [4.71, 6.972, 19.542], [1.573, 5.233, 23.987], [5.323, 0.974, 12.918], [10.028, 10.46, 20.041], [6.263, 5.17, 18.014], [1.577, 1.73, 23.986], [0.456, 6.981, 23.696], [5.247, 3.485, 20.219], [6.827, 1.728, 23.994], [3.446, 5.015, 17.934], [4.616, 10.402, 19.537], [6.074, 8.646, 20.001], [8.62, 6.912, 21.47], [5.712, 3.479, 23.702], [7.175, 5.176, 21.878], [1.576, 8.731, 23.985], [0.461, 10.48, 23.695], [0.138, 5.23, 25.512], [5.385, 5.23, 25.515], [1.028, 2.097, 18.623], [3.664, 3.591, 21.503], [9.49, 6.979, 25.089], [8.238, 10.472, 23.508], [1.977, 5.416, 21.878], [7.284, 6.997, 20.003], [7.082, 5.567, 15.35], [8.475, 10.45, 21.455], [2.984, 3.481, 23.505], [9.494, 10.476, 25.088], [8.198, 5.231, 25.462], [8.201, 1.731, 25.464], [0.53, 8.65, 20.019], [2.944, 5.234, 25.458], [7.107, 1.8, 21.756], [7.865, 4.161, 19.673], [6.825, 8.729, 23.992], [2.98, 6.988, 23.503], [0.459, 3.481, 23.696], [2.948, 1.731, 25.457], [4.237, 6.98, 25.087], [5.388, 1.728, 25.515], [3.363, 7.043, 21.348], [3.551, 2.01, 18.37], [8.198, 8.728, 25.465], [6.079, 5.329, 20.104], [3.398, 8.789, 17.903], [9.686, 1.58, 21.88], [2.275, 3.126, 16.309], [4.863, 0.285, 16.71], [9.72, 5.226, 21.762], [5.695, 5.273, 16.345], [6.949, 8.589, 18.041], [10.072, 8.851, 18.187], [8.547, 8.8, 17.185], [0.792, 4.649, 18.19], [8.992, 2.042, 19.546], [9.656, 8.695, 21.569], [9.552, 5.049, 15.821], [2.125, 0.368, 16.677], [2.49, 3.845, 19.973], [7.128, 10.399, 19.979], [8.856, 7.467, 16.099], [2.254, 3.585, 18.021], [0.456, 1.538, 20.255], [3.54, 0.25, 17.799], [1.753, 6.886, 16.915], [3.197, 6.98, 17.814], [6.843, 1.709, 15.759], [4.506, 6.753, 16.43], [4.552, 5.423, 21.614], [1.735, 1.532, 21.669], [8.378, 10.284, 16.282], [6.678, 2.14, 18.366]]}, "structure_after_r2SCAN": {"cell_angstrom": [10.5, 10.5, 31.0], "elements": "O Si Si Si O O O Si O O O Si Si O Si O Si Si Si O Si O O Si O O O Si Si O O O O O Si O O Si O O Si O O O O Si O O Si O O O O Si O Si O O O Si Si O O Si O O O O O O O O Hf O O Hf O O O O Hf O O Hf Hf O Hf O O O Hf O Hf O O O O O Hf O Hf O O O Hf O O Hf O O Hf Hf O O Hf O O O O Hf Hf O O O O Hf O Hf O O Hf O O O Hf O O O Hf O Hf O O Hf O O O O O W O O W O O O Sr O O O O W W W O W Sr O O O O O", "tags": "1110001111100100011011100101100111000101100000110010101100000111001000012121221112122112221111122121211122121111212222112211112222121122222211211111111111111111111111111111", "positions_angstrom": [[4.124, 3.41, 12.634], [4.712, 4.52, 11.608], [6.676, 7.046, 9.396], [1.159, 3.825, 6.274], [6.919, 7.622, 6.29], [6.469, 1.469, 6.511], [10.365, 3.975, 10.124], [9.467, 3.301, 11.291], [0.576, 2.976, 14.76], [9.768, 0.502, 10.492], [5.892, 8.69, 12.977], [8.874, 3.632, 6.599], [10.361, 4.846, 8.774], [4.428, 9.639, 11.3], [3.841, 4.795, 6.078], [1.033, 4.197, 7.86], [7.846, 0.888, 7.188], [8.184, 0.851, 10.32], [3.35, 10.417, 10.413], [4.77, 3.497, 5.678], [7.512, 5.287, 11.552], [0.113, 0.613, 14.257], [2.976, 1.296, 13.652], [8.081, 8.376, 7.173], [1.217, 0.791, 8.51], [8.852, 4.595, 12.067], [1.856, 8.238, 7.691], [5.789, 10.074, 12.073], [0.548, 10.412, 9.719], [8.982, 2.022, 6.893], [10.392, 9.069, 9.143], [6.294, 4.235, 11.516], [5.85, 7.653, 10.624], [7.141, 6.479, 12.582], [2.26, 1.358, 7.408], [3.602, 4.779, 7.677], [3.718, 9.927, 8.901], [9.984, 2.084, 13.878], [2.317, 4.683, 5.485], [8.213, 2.427, 10.719], [4.009, 1.794, 12.532], [7.567, 8.204, 8.733], [1.594, 2.268, 6.259], [10.159, 4.002, 5.648], [4.715, 6.122, 5.756], [6.066, 3.047, 6.562], [4.579, 6.072, 12.213], [7.146, -0.05, 11.225], [0.318, 7.854, 8.167], [0.245, 6.421, 8.94], [1.792, 10.063, 10.704], [8.157, 9.908, 6.632], [10.349, 2.453, 12.314], [4.162, 3.597, 8.619], [8.512, 2.456, 14.303], [5.769, 7.251, 12.191], [7.372, 3.883, 6.037], [3.384, 2.216, 8.22], [7.768, 0.681, 8.774], [3.17, 9.232, 7.525], [5.41, 7.195, 6.766], [4.081, 4.19, 10.135], [7.637, 5.893, 10.032], [8.301, 2.578, 18.68], [5.585, 6.609, 8.281], [2.811, 0.039, 6.631], [3.578, 1.446, 10.977], [9.612, 7.793, 7.046], [8.996, 4.578, 7.922], [4.389, 8.449, 6.834], [5.712, 3.369, 8.134], [8.792, 2.959, 17.237], [4.45, 10.066, 25.244], [2.066, 8.262, 21.89], [5.922, 10.067, 23.859], [3.394, 9.989, 21.445], [3.158, 8.323, 25.616], [8.443, 6.565, 23.664], [10.287, 6.442, 20.126], [7.304, 8.314, 22.019], [1.733, 1.325, 15.12], [8.446, 3.066, 23.665], [2.33, 6.56, 19.777], [4.45, 3.066, 25.246], [7.034, 4.819, 24.15], [5.199, 3.248, 16.054], [0.936, 4.827, 20.488], [5.918, 6.567, 23.856], [0.351, 1.316, 25.667], [0.351, 8.317, 25.669], [6.034, 1.132, 20.232], [0.346, 2.962, 20.845], [8.892, 3.018, 21.606], [2.1, 9.994, 19.852], [4.482, 1.196, 21.683], [3.197, 10.067, 23.658], [5.598, 8.315, 25.672], [4.653, 8.358, 21.605], [9.702, 3.066, 25.247], [4.883, 6.59, 19.688], [1.784, 4.82, 24.144], [5.406, 0.959, 12.863], [10.178, 10.062, 20.181], [6.439, 4.787, 18.131], [1.788, 1.318, 24.143], [0.666, 6.569, 23.854], [5.461, 3.089, 20.383], [7.038, 1.316, 24.152], [3.636, 4.637, 18.058], [4.775, 10.013, 19.666], [6.245, 8.247, 20.159], [8.81, 6.502, 21.626], [5.922, 3.067, 23.859], [7.381, 4.767, 22.024], [1.786, 8.319, 24.142], [0.671, 10.068, 23.853], [0.349, 4.818, 25.669], [5.596, 4.818, 25.672], [1.225, 1.698, 18.802], [3.891, 3.205, 21.67], [9.7, 6.567, 25.246], [8.448, 10.06, 23.666], [2.2, 4.994, 22.042], [7.468, 6.607, 20.159], [6.981, 5.201, 15.412], [8.644, 10.052, 21.608], [3.195, 3.069, 23.662], [9.705, 10.064, 25.245], [8.409, 4.819, 25.62], [8.411, 1.319, 25.621], [0.682, 8.257, 20.18], [3.155, 4.822, 25.615], [7.289, 1.392, 21.907], [8.073, 3.784, 19.819], [7.036, 8.317, 24.149], [3.191, 6.576, 23.66], [0.67, 3.069, 23.854], [3.159, 1.319, 25.615], [4.447, 6.568, 25.244], [5.599, 1.316, 25.672], [3.562, 6.642, 21.509], [3.754, 1.621, 18.493], [8.409, 8.316, 25.622], [6.276, 4.936, 20.231], [3.502, 8.44, 18.047], [9.865, 1.164, 22.045], [2.397, 2.738, 16.501], [5.121, -0.101, 16.85], [9.92, 4.816, 21.941], [5.7, 4.857, 16.522], [7.053, 8.194, 18.179], [10.124, 8.406, 18.365], [8.641, 8.385, 17.314], [0.978, 4.244, 18.407], [9.19, 1.66, 19.714], [9.838, 8.302, 21.729], [9.408, 4.626, 15.677], [2.399, 0.055, 16.676], [2.721, 3.446, 20.135], [7.3, 9.995, 20.126], [8.897, 7.046, 16.219], [2.439, 3.213, 18.204], [0.64, 1.119, 20.41], [3.747, -0.114, 17.873], [1.86, 6.536, 17.112], [3.313, 6.63, 17.982], [7.117, 1.408, 15.939], [4.562, 6.386, 16.559], [4.773, 5.04, 21.764], [1.919, 1.114, 21.828], [8.51, 9.877, 16.404], [6.89, 1.76, 18.52]]}, "run_times": ["melt and quench of 2 cells with the learned potential PET-MAD, 64 runs (172 atoms): 2,326 to 5,954 s each on 4 vCPUs (AMD EPYC, Intel Xeon).", "r²SCAN relaxation, 128 runs (172 atoms): 147 to 1,812 s each on 16 vCPUs (AMD EPYC, Intel Xeon).", "HSE06 single point, 4 runs (172 atoms): 486 to 867 s each on 16 vCPUs (AMD EPYC, Intel Xeon)."]}